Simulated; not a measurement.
{"formula": "ZrTaNi", "space_group": "Fmmm", "property": "Bader charges", "method": {"name": "r²SCAN, with Bader's analysis of the density", "program": "our DFT code", "known_error": "In our tests on over 100 crystals, our DFT code's and VASP's mean charges of an element differed by 0.01 e in the median, and by about 0.3 e at most, in perchlorates, where our DFT code's match a calculation with all the electrons."}, "notes": ["A Bader charge is not an oxidation state: in a salt it's usually smaller, and in an alloy it also counts how the atoms share the space.", "Our own script averages the atoms' charges, and gives any maximum of the density on a bond between two like atoms of a non-metal or metalloid to those atoms.", "Electrons between the atoms, as in an electride, count as an atom's unless the density has a maximum there.", "The values leave out spin–orbit coupling."], "structure": {"cell": {"a": 5.002, "b": 8.841, "c": 9.033}, "sites": [["Zr", "8h", 0, 0.1597, 0], ["Ta", "8i", 0, 0, 0.3391], ["Ni", "8f", 0.25, 0.25, 0.25]], "relaxed_in": "r²SCAN", "starting_structure": "a calculated one from the Alexandria database"}, "values": {"mean_charges_e": {"Zr": 1.09, "Ta": 0.2, "Ni": -1.29}, "mean_basin_volumes_Å3": {"Zr": 15.2, "Ta": 19.2, "Ni": 15.6}}, "ground_state": {"method": "r²SCAN", "program": "our DFT code", "energy_above_hull_meV_per_atom": 51, "magnetic_order": "none"}, "run_times": {"this_property": ["Our DFT code, r²SCAN single point with Bader charges (6 atoms, 864 k-points): 27 s on 4 vCPUs (Intel Xeon)."]}}